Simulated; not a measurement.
{"formula": "CaPtBi", "space_group": "P6_3mc", "property": "optical response and colour of a metal", "method": {"name": "r²SCAN", "program": "dft", "known_error": "In our tests on 21 metals, its reflectance near 633 nm missed the measured one by 4 percentage points in the median, but by 19 to 28 in copper, TiN and AuAl₂, and in an earlier test by 38 in VN."}, "notes": ["The spectrum is that of independent particles, without local fields or spin–orbit coupling. The free electrons' damping isn't calculated, but taken as 0.1 eV. The transitions between bands are smeared by 0.1 eV, and their lifetimes, which would smooth peaks and dips, are left out.", "A reflectance is a flat surface's at normal incidence, and the colour is that of its mirror reflection in daylight. They and ε are means over polarisations. The film is free-standing and has that mean ε, and the sunlight is AM1.5G. The sphere is far smaller than the wavelength, and a value for a range is a mean over photon energy. The dip is the lowest clear local minimum from 390 to 750 nm, and its place is only rough.", "The lowest plasmon is taken as the first energy at which ε₁ rises through zero with an ε₂ under 2, or under 5 if that zero is sharp. The strongest peak of energy loss can lie far higher. Over 8 eV ε₁ often grazes zero, so the plasmon can be many eV wide, and another zero could have counted. Its energy hasn't been tested against measurement."], "caution": "The crystal's structure or ground state is in some doubt; see the notes after the results.", "values": {"unscreened_plasma_energy_of_free_electrons_eV": 4.05, "least_unscreened_plasma_energy_over_polarisations_eV": 3.75, "polarisation_of_plasmon_and_onset": "along c", "lowest_plasmon_eV": 12.1, "interband_onset_eV": null, "reflectance_percent": {"450 nm": 45, "550 nm": 37, "633 nm": 36, "650 nm": 38}, "permittivity_at_633_nm": {"ε1": 3.1, "ε2": 8.5}, "dip_in_reflectance": {"wavelength_nm": 600, "reflectance_percent": 34}, "interband_ε2": {"0.5 eV": 12, "0.75 eV": 6.7, "1 eV": 3.3, "1.25 eV": 10, "1.5 eV": 32, "2 eV": 8.2, "3 eV": 15, "5 eV": 7.6}, "colour_CIELAB": {"L*": 68, "a*": 0, "b*": -8, "C*": 8}, "sunlight_absorbed_by_an_opaque_piece_percent": 52, "daylight_through_a_10_nm_film_percent": 39, "width_of_hyperbolic_range_eV": 0.1, "absorption_of_a_small_sphere_in_water_um2_per_um3": {"400 to 700 nm": 14, "700 to 1350 nm": 6.9}, "mean_interband_ε2_from_800_to_2500_nm": 11}, "structure": {"cell": {"a": 4.73, "c": 7.429}, "sites": [["Ca", "2a", 0, 0, 0], ["Pt", "2b", "1/3", "2/3", 0.1822], ["Bi", "2b", "1/3", "2/3", 0.7757]], "relaxed_in": "r²SCAN", "starting_structure": "a calculated one from the Alexandria database"}, "ground_state": {"method": "r²SCAN", "program": "dft", "energy_above_hull_meV_per_atom": 58, "magnetic_order": "none"}, "notes_on_the_results": {"notes": ["The free electrons' plasma energy is 4.05 eV (3.8 across c and 4.6 along c). The plasmon is given for light polarised along c, where the crystal conducts best. That polarisation's ε₁ first rises through zero at 1.19 eV, but with an ε₂ of 4.1 that is too damped to count as a plasmon. With such a loss a zero counts only if its width is under a fifth of its energy, and this one's width is 0.30 eV, which depends on the assumed damping. The lowest zero that is sharp, or has little loss, is the plasmon at 12.10 eV.", "Up to 8 eV, the mean ε₂ of the transitions between bands has local peaks of 34 at 1.5 eV and 17 at 2.8 eV. For light polarised along c, the ε₂ of the transitions between bands is already over 1 at 0.3 eV, the lowest energy that is looked at, so no onset is given. A clear window, in which it stays under 1 just above the plasmon, is looked for only where the plasmon lies under 5 eV.", "At 633 nm, depending on the polarisation, it reflects 38% across c and 32% along c, a contrast of 6 points.", "Between 0.5 and 5 eV, a small sphere of it in water absorbs with its most prominent peak at 1.09 eV, where its cross-section for each volume is 13 μm² per μm³ and ε is −3.7 + 3.3i for the polarisation that absorbs most. By 5 eV that cross-section has risen further, to 52. The sphere's plasmon needs ε₁ near −3.5 and a small ε₂.", "From 0.99 eV to 1.09 eV the crystal is hyperbolic: ε₁ is negative for one polarisation and positive for another, and in both larger in size than ε₂. The loss matters least at 1.04 eV, where ε is 9.9 + 5.7i across c and −6.1 + 3.2i along c. Its lower end is set by the positive ε₁, and just beyond it ε is 5.5 + 6.0i across c. Its upper end is set by the negative ε₁, and just beyond it ε is −3.2 + 3.4i along c.", "The remaining notes are on the crystal's structure and ground state.", "The crystal lies 58 meV per atom above another structure of this formula, one built by analogy with a form of CaPdBi, in space group Pnma."]}, "run_times": {"this_property": ["r²SCAN single point with independent-particle optics (6 atoms, 486 k-points, 105 bands, k·p interpolation between the k-points): 2.0 min on 4 vCPUs (Intel Xeon)."]}}